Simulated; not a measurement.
{"material": "amorphous Si₈₁Zr₁₉ oxide", "family": "silicate glasses and oxynitrides", "design": {"base": "Si", "second": "Zr", "second_percent": 19, "third": null, "third_percent": 0, "fourth": null, "fourth_percent": 0, "nitrogen": 0}, "nominal_atomic_percent": {"O": 66.67, "Si": 27.0, "Zr": 6.33}, "method": "The learned potential PET-MAD-S 1.6 cooled 6 melts of about 100 atoms (starting temperature 4100 to 4500 K) at 90 to 99 K/ps, with its pressure corrected to DFT's, to 45% of their starting temperature, and then to 300 K in a few ps. r²SCAN+rVV10 then relaxed each glass's atoms and volume at 0 K. Springs kept the hot anions from pairing. So fast a quench leaves more disorder than a real glass has, and the composition may really crystallise or unmix. VASP then calculated the cells in r²SCAN+rVV10 at one k-point, without spin. A learned potential proposes how the ions follow a strain or a field, and directions in which it slides are pinned. That can leave one cell's modulus a fifth too high. The moduli are Voigt's averages, an upper bound. Neighbours are counted within 1.32 times the cation's usual distance to its three nearest anions, and their means are over the cations. The mean bond length averages each kind of bond's median. The formation energy is from the elements' crystals and molecules, with no correction. The electrons' responses are plain r²SCAN's. The spectrum is of independent electrons on a finer mesh, with the empty bands raised by HSE06's shift. Tauc's line is fitted where α is 30,000 to 200,000 per cm, and no gap is given where it ends well below the cells' lowest transitions. The index is at 633 nm, from ε∞ in a finite field, with that spectrum's dispersion.", "check_against_measurements": {"summary": "Against measurements on dense films and bulk glasses of oxides and oxynitrides, this method's mean error, and its root-mean-square error in a change, were: density 1% low and 5% (45 cases); Young's modulus 18% low and 21% (29 cases); index 1% high and 3% (34 cases); dielectric constant κ 3% low and 37% (76 cases); Tauc gap 13% low and 23% (31 cases, and 1 with no value). Over amorphous materials of all sorts, they were 1% high and 2% for 50 bond lengths, and 1% high and 13% for 53 coordination numbers. No formation energy or thermal conductivity was compared.", "properties": {"density": {"bar": "met", "least_change_taken_as_resolved": "12%"}, "Young's modulus": {"bar": "missed, with an error in a change of 21% (23% among films), against a bar of 11% and 64% for predicting no change", "least_change_taken_as_resolved": "26%"}, "refractive index": {"bar": "missed, with an error in a change of 4.1% among films, against a bar of 3.5% and 19% for predicting no change", "least_change_taken_as_resolved": "7%"}, "dielectric constant κ": {"bar": "missed, with an error in a change of 37% (45% among films), against a bar of 15% and 90% for predicting no change", "least_change_taken_as_resolved": "57%"}, "Tauc gap": {"bar": "missed, with an error in a change of 23%, against a bar of 9% and 39% for predicting no change", "least_change_taken_as_resolved": "26%"}, "mean bond length": {"bar": "missed, with an error in a change of 2.7% among films, against a bar of 2% and 22% for predicting no change", "least_change_taken_as_resolved": "4%"}, "mean coordination number": {"bar": "missed, with an error in a change of 13% (15% among films), against a bar of 10% and 69% for predicting no change", "least_change_taken_as_resolved": "17%"}}}, "density_g_per_cm3": {"mean": 2.746, "standard_error": 0.032, "cells": 6}, "youngs_modulus_gpa": {"mean": 61.903, "standard_error": 3.385, "cells": 6}, "refractive_index": {"mean": 1.587, "standard_error": 0.009, "cells": 4}, "static_dielectric_constant": {"mean": 5.522, "standard_error": 0.115, "cells": 4}, "tauc_gap_ev": {"mean": 6.05, "standard_error": 0.141, "cells": 4}, "mean_coordination": {"mean": 4.16, "standard_error": 0.032, "cells": 6}, "mean_bond_length_angstrom": {"mean": 1.705, "standard_error": 0.004, "cells": 6}, "formation_energy_ev_per_atom": {"mean": -3.066, "standard_error": 0.008, "cells": 6}, "neighbours": {"O": {"Si": {"number": 1.62, "median_distance_angstrom": 1.621}, "Zr": {"number": 0.46, "median_distance_angstrom": 2.002}}, "Si": {"O": {"number": 4.0, "median_distance_angstrom": 1.621}}, "Zr": {"O": {"number": 4.842, "median_distance_angstrom": 2.002}}}, "spectrum": {"note": "Near and below the gap it includes the defect states that so fast a quench leaves.", "photon_energy_ev": [5.1, 5.6, 6.1, 6.6, 7.1, 7.6, 8.1, 8.6, 9.1], "epsilon_2": [0.001, 0.003, 0.025, 0.17, 0.476, 1.023, 1.19, 1.298, 1.432]}, "notes_on_the_results": {"remarks": ["HSE06's highest filled and lowest empty levels at Γ, which may be a defect's, lie 5.64, 5.56, 5.16, 5.81 eV apart in the cells. It puts the six levels on each side of the gap 1.22 eV further apart, on average, than r²SCAN does.", "Tauc's line is fitted to the cells' mean r²SCAN spectrum of independent electrons, raised by that much, where α is 30,000 to 200,000 cm⁻¹. α first reaches 10,000 cm⁻¹ at 6.30 eV and 100,000 cm⁻¹ at 7.20 eV.", "The cells' own indices are 1.612, 1.579, 1.583, 1.573, and those cells' mean density is 2.768 g/cm³."]}, "run_times": ["melt and quench on the learned potential PET-MAD-S 1.6, 6 runs (99 to 102 atoms): 9,309 to 10,165 s each on 4 vCPUs (AMD EPYC).", "r²SCAN+rVV10 relaxation in VASP, 6 runs (99 to 102 atoms): 240 to 443 s each on 16 vCPUs (AMD EPYC, Intel Xeon).", "r²SCAN response to a field in VASP, 4 runs (99 to 102 atoms): 1,041 to 1,680 s each on 16 vCPUs (AMD EPYC, Intel Xeon).", "r²SCAN response to a field in VASP (again, by damped steps, as the Born charges had missed their sum rule), 4 runs (99 to 102 atoms): 1,041 to 1,301 s each on 16 vCPUs (Intel Xeon).", "r²SCAN+rVV10 force constants in VASP, 4 runs (99 to 102 atoms): 259 to 589 s each on 16 vCPUs (AMD EPYC, Intel Xeon).", "r²SCAN+rVV10 elastic constants in VASP, 6 runs (99 to 102 atoms): 603 to 950 s each on 16 vCPUs (Intel Xeon).", "HSE06 levels in VASP, 4 runs (99 to 102 atoms): 132 to 212 s each on 16 vCPUs (AMD EPYC, Intel Xeon).", "r²SCAN optical spectrum in VASP, 4 runs (99 to 102 atoms): 430 to 638 s each on 16 vCPUs (Intel Xeon)."]}